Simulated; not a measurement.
{"formula": "NaGdSiS4", "space_group": "P2_1", "property": "electric field gradients and quadrupole couplings", "method": {"name": "r²SCAN", "program": "dft", "known_error": "In our tests on 74 crystals, none a known magnet or with a U, 83 quadrupole couplings lay typically 10% from the measured ones, but small ones can be far off, and in four salts with nearly degenerate d orbitals Fe's Mössbauer splittings were mostly 1.6 to 3 times too large."}, "notes": ["The gradients are for atoms at rest. Vzz is the tensor's principal value of largest size. A coupling is the size of eQVzz/h, for the isotope's tabulated quadrupole moment Q (Stone, IAEA, INDC(NDS)-0833, 2021). A site's number counts its element's sites in the structure's order.", "Spin–orbit coupling is left out, which can move the gradients at and beside Gd. In our tests it moved some heavy elements' by next to nothing, and Bi's in Bi₂Se₃ by over half.", "The gradient at Gd is less sure than the known error says: in our tests on three metals, Gd's was 0.4 to 1.6 times the measured one.", "The gradients are those of the magnetic state, whose order, uneven filling of the orbitals or slight distortion can give a site a gradient or an asymmetry that the structure's symmetry forbids. Where it makes a site's atoms differ, the largest is given. An NQR line leaves out the hyperfine field of that order, which would split it.", "The remaining notes are on the crystal's structure and ground state.", "The gap in r²SCAN is typically 20 to 30% too narrow, by our tests.", "r²SCAN can choose the wrong magnetic order, or give one to a crystal that really has none."], "caution": "The crystal's structure or ground state is in some doubt; see the notes after the results.", "values": {"sites": {"Na": {"Vzz_1e21_V_per_m2": 0.26, "asymmetry": 0.18, "Vzz_axis": "towards a neighbouring S", "isotope": "23Na", "quadrupole_coupling_size_MHz": 0.666, "highest_NQR_line_MHz": 0.335}, "Gd": {"Vzz_1e21_V_per_m2": -7.84, "asymmetry": 0.71, "isotope": "155Gd", "quadrupole_coupling_size_MHz": 241, "highest_NQR_line_MHz": 130}, "Si": {"Vzz_1e21_V_per_m2": -1.12, "asymmetry": 0.52}, "S1": {"Vzz_1e21_V_per_m2": 10.4, "asymmetry": 0.28, "isotope": "33S", "quadrupole_coupling_size_MHz": 17.4, "highest_NQR_line_MHz": 8.81}, "S2": {"Vzz_1e21_V_per_m2": 8.81, "asymmetry": 0.41, "isotope": "33S", "quadrupole_coupling_size_MHz": 14.8, "highest_NQR_line_MHz": 7.59}, "S3": {"Vzz_1e21_V_per_m2": 8.72, "asymmetry": 0.01, "isotope": "33S", "quadrupole_coupling_size_MHz": 14.6, "highest_NQR_line_MHz": 7.32}, "S4": {"Vzz_1e21_V_per_m2": 7.91, "asymmetry": 0.18, "isotope": "33S", "quadrupole_coupling_size_MHz": 13.3, "highest_NQR_line_MHz": 6.67}}}, "structure": {"cell": {"a": 6.42, "b": 6.627, "c": 7.852, "beta": 106.25}, "sites": [["Na", "2a", 0.2367, 0, 0.4377], ["Gd", "2a", 0.2749, 0.9751, 0.9471], ["Si", "2a", 0.2687, 0.4387, 0.1898], ["S", "2a", 0.0654, 0.4221, 0.3561], ["S", "2a", 0.0841, 0.3888, 0.9223], ["S", "2a", 0.4641, 0.7038, 0.2258], ["S", "2a", 0.4888, 0.7102, 0.7556]], "relaxed_in": "r²SCAN", "starting_structure": "a guess, made by putting other elements into another crystal's structure, and relaxing or resizing it with learned potentials"}, "ground_state": {"method": "r²SCAN", "program": "dft", "energy_above_hull_meV_per_atom": 0, "magnetic_order": "antiferromagnetic", "kind_of_order_is_decided_in_this_method": false}, "notes_on_the_results": {"notes": ["The remaining notes are on the crystal's structure and ground state.", "The magnetic order is undecided, since the lowest states are too close to rank with confidence.", "The gap depends on the order: in r²SCAN and on the same k-points, another state, with a net moment of 7.0 μB per formula unit, has a gap that is 0.06 eV narrower."]}, "run_times": {"this_property": ["r²SCAN single point with electric field gradients (14 atoms, 120 k-points, spin-polarised): 90 s on 16 vCPUs (Intel Xeon)."]}}